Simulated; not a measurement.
{"formula": "BN", "crystal": "cubic BN", "space_group": "F-43m", "property": "how much a point defect lowers the lattice thermal conductivity", "of": {"defect": "Al on B's site", "site": "4a (0, 0, 0)", "charge": 0, "unpaired_electrons": 0, "guest's_distance_from_that_site_in_r²SCAN_Å": 0.0, "masses_amu": {"Al": 27.0, "B": 10.8}, "1e20_per_cm3_as_percent_of_the_atoms": 0.059}, "series": ["Defects on B's site in cubic BN, at a charge of 0, as scatterers of heat", "Al on B's site in cubic BN, at each charge, as a scatterer of heat", "Al on B's site in different crystals, at a charge of 0, as a scatterer of heat"], "method": {"programs": "VASP 6.6.1 for the forces, phono3py 4.13 for three-phonon scattering and the Boltzmann equation, FourPhonon 1.3 for four-phonon scattering, and our own scripts for the sum over the three lowest branches, isotope scattering (by Tamura's formula), relaxations, force constants and T-matrix", "steps": ["The defect's spin and starting structure were taken from a separate search of ours in VASP, among several structures. By that search's energies in r²SCAN, set against HSE06's band edges, this is its stable charge for Fermi levels from 0 to 5.79 eV above the valence-band top, in a gap of 5.79 eV.", "It was relaxed in r²SCAN in supercells of 64 and 216 sites, and from r²SCAN's structure in HSE06 and in PBEsol in 64, each at that method's own lattice constants. Since one k-point can distort a defect in the small supercell, r²SCAN relaxed it there with 4 symmetric ones, and the force that one alone then leaves was taken out of the other two methods' relaxations. Its distances and stretching constants are given for the large supercell in r²SCAN, and for the small one in the other two.", "In each of those, force constants were calculated for the guest and its first neighbours, and for any far-moved or spin-bearing atoms and their neighbours, by moves of ±0.02 Å, with symmetry used for equivalent atoms. In r²SCAN's small supercell that was done for the nearest 17 atoms, out to about the second neighbours, and every method takes the outer ones' part from there. HSE06 and PBEsol take the change from the small supercell to the large one from r²SCAN. Further out, to about 7 Å, the change in the force constants comes from the defect's strain and the pure crystal's third-order constants.", "Each phonon's rate of scattering is the T-matrix's, which holds to all orders for one defect in an endless crystal (after Mingo and others, 2010). It's averaged over the defect's orientations, multiplied by the concentration, and added to the phonon's other rates. A rate that is given for a frequency is a weighted mean over the phonons within about 12% of it, each scaled to it as the fourth power (or within about 20% and as the square, for the pure crystal's). So near a sharp resonance it can be far from the rate at that very frequency. Mass and bonds interfere, so their separate parts don't add up to the whole. A resonance here is a frequency at which one scattering channel's phase shift rises through an odd multiple of π/2, where that channel scatters as strongly as it can. It may be sharp or very broad, and is counted only if the shift goes on by at least 0.1π before it falls back. The shifts are found with the crystal's spectrum smoothed over about 0.2% of its highest frequency, so a resonance that needs a sharper feature of that spectrum, such as a flat band's edge, isn't counted. In 200 tests on coarser grids of frequencies and wavevectors, 96% gave the same result within 3%. In the others the lowest resonance moved by up to 60%, or was found on only one grid.", "The pure crystal was relaxed in each method, at 0 K and with no thermal expansion. HSE06's was relaxed in r²SCAN with the hybrid's change in the forces and stress added, as found in a supercell of 64 atoms.", "Its harmonic force constants come from moving each atom by ±0.02 Å, in r²SCAN in a supercell of 216 atoms. HSE06's and PBEsol's are those, plus the method's own difference from r²SCAN in 64 atoms. Each supercell has one k-point, away from Γ, and a cutoff of 420 eV. The dipoles' long-range part has VASP's Born charges in PBEsol, and the electronic permittivity in r²SCAN from our DFT code. It's multiplied by 0.97 in HSE06 and 0.83 in PBEsol, as fitted to their distant force constants.", "Its third- and fourth-order constants were fitted to the forces in small, randomly shaken supercells, in r²SCAN and in PBEsol. HSE06 has no fit of its own. It takes r²SCAN's, with the third order multiplied by 1.06, the ratio of the two methods' cubic forces in one shaken supercell.", "The conductivity is the lattice's alone, with three-phonon, four-phonon and natural isotope scattering, and is a mean over directions unless one is named. Relaxation times were summed over a mesh of 29,791 wavevectors, except in the three lowest branches, which our own script summed over 6,000 distinct ones that crowd towards Γ. There the three- and four-phonon rates are interpolated, with the three-phonon ones near Γ calculated on meshes two and four times as fine. For longer waves than were calculated, both are taken to fall as the square of the frequency. What the full solution of the Boltzmann equation adds to the relaxation times' result was taken from a mesh of 9,261 wavevectors, and the tunnelling between branches was added."], "known_error": "This method missed our pass mark against measurements at 300 K. For 11 impurities that give few free carriers, r²SCAN's added thermal resistivity is typically off by a factor of 1.6, either way, where the mark was 1.5. The worst three are off by 2.5 to 3, and the conductivity itself typically by 22%. Of 21 pairs of their samples that differ clearly, 15 are in the right order. A twelfth impurity gave no result. The change in the force constants is cut off beyond the nearest atoms, in every method alike. Against r²SCAN's own forces for a frozen sound wave, on ten dopants, that put the bonds' part of the scattering off by about 10% in the middle of the acoustic band, and by a typical factor of 1.5 (2.7 at worst) at the lowest frequencies tested, either way. Against published calculations of 12 defects, r²SCAN's added resistivity is within 40% for nine. For three shallow dopants it's about two to four times smaller than theirs, which we haven't explained."}, "results": {"r²SCAN": {"mean_conductivity_at_300_K_W_per_m_K": {"pure": 788, "1e17 per cm³": 786, "1e18 per cm³": 771, "1e19 per cm³": 672, "1e20 per cm³": 416, "1e21 per cm³": 181}, "defects_per_cm3_that_lower_it_by": {"a tenth": 5.9e+18, "half": 1.2e+20}, "with_1e20_defects_per_cm3": {"fall_at_300_K_percent": 47, "added_thermal_resistivity_at_300_K_m_K_per_kW": 1.1, "conductivity_at_300_K_with_part_of_the_scattering_W_per_m_K": {"the change of mass alone": 507, "the change of the bonds alone": 523}, "other_conductivities_W_per_m_K": {"at 200 K": {"pure": 1530, "with_defects": 787}, "at 400 K": {"pure": 588, "with_defects": 336}, "at 600 K": {"pure": 414, "with_defects": 269}, "with boundaries that limit free paths to 20 nm, at 300 K": {"pure": 67.5, "with_defects": 56.8}, "with boundaries that limit free paths to 100 nm, at 300 K": {"pure": 216, "with_defects": 140}, "with boundaries that limit free paths to 1000 nm, at 300 K": {"pure": 535, "with_defects": 268}}, "below_which_half_of_the_heat_is_carried_by_relaxation_times_at_300_K": {"frequency_THz": {"pure": 11}, "free_path_nm": {"pure": 270}}, "mean_scattering_rates_of_phonons_at_300_K_per_ns": {"3 THz": {"by_the_defects": 0.097, "by_their_mass_alone": 0.039, "by_their_bonds_alone": 0.053, "in_the_pure_crystal": 5.4}, "4 THz": {"by_the_defects": 0.34, "by_their_mass_alone": 0.13, "by_their_bonds_alone": 0.17, "in_the_pure_crystal": 9.0}, "6 THz": {"by_the_defects": 2.5, "by_their_mass_alone": 0.85, "by_their_bonds_alone": 1.0, "in_the_pure_crystal": 19}, "8 THz": {"by_the_defects": 17, "by_their_mass_alone": 3.8, "by_their_bonds_alone": 4.1, "in_the_pure_crystal": 27}, "12 THz": {"by_the_defects": 230, "by_their_mass_alone": 57, "by_their_bonds_alone": 47, "in_the_pure_crystal": 39}, "16 THz": {"by_the_defects": 100, "by_their_mass_alone": 80, "by_their_bonds_alone": 99, "in_the_pure_crystal": 69}}}, "lowest_resonance": {"frequency_THz": 11}, "the_guest's_neighbours": [{"to": "4 N", "distance_Å": 1.75, "stretching_constant_eV_per_Å2": 22.4}], "B's_neighbours_in_the_pure_crystal": [{"to": "4 N", "distance_Å": 1.56, "stretching_constant_eV_per_Å2": 9.3}], "principal_stiffnesses_against_moving_that_atom_alone_eV_per_Å2": {"Al": [39.0, 39.0, 39.0], "B in the pure crystal": [33.1, 33.1, 33.1]}}, "HSE06": {"mean_conductivity_at_300_K_W_per_m_K": {"pure": 879, "1e17 per cm³": 877, "1e18 per cm³": 858, "1e19 per cm³": 743, "1e20 per cm³": 455, "1e21 per cm³": 198}, "defects_per_cm3_that_lower_it_by": {"a tenth": 5.4e+18, "half": 1.1e+20}, "with_1e20_defects_per_cm3": {"fall_at_300_K_percent": 48, "added_thermal_resistivity_at_300_K_m_K_per_kW": 1.1, "conductivity_at_300_K_with_part_of_the_scattering_W_per_m_K": {"the change of mass alone": 566, "the change of the bonds alone": 573}, "other_conductivities_W_per_m_K": {"at 200 K": {"pure": 1720, "with_defects": 867}, "at 400 K": {"pure": 651, "with_defects": 365}, "at 600 K": {"pure": 460, "with_defects": 295}, "with boundaries that limit free paths to 20 nm, at 300 K": {"pure": 69.4, "with_defects": 58.5}, "with boundaries that limit free paths to 100 nm, at 300 K": {"pure": 226, "with_defects": 146}, "with boundaries that limit free paths to 1000 nm, at 300 K": {"pure": 579, "with_defects": 284}}, "below_which_half_of_the_heat_is_carried_by_relaxation_times_at_300_K": {"frequency_THz": {"pure": 11}, "free_path_nm": {"pure": 310}}, "mean_scattering_rates_of_phonons_at_300_K_per_ns": {"3 THz": {"by_the_defects": 0.098, "by_their_mass_alone": 0.038, "by_their_bonds_alone": 0.055, "in_the_pure_crystal": 4.7}, "4 THz": {"by_the_defects": 0.34, "by_their_mass_alone": 0.13, "by_their_bonds_alone": 0.18, "in_the_pure_crystal": 8.4}, "6 THz": {"by_the_defects": 2.6, "by_their_mass_alone": 0.8, "by_their_bonds_alone": 1.0, "in_the_pure_crystal": 16}, "8 THz": {"by_the_defects": 17, "by_their_mass_alone": 3.5, "by_their_bonds_alone": 4.2, "in_the_pure_crystal": 23}, "12 THz": {"by_the_defects": 240, "by_their_mass_alone": 51, "by_their_bonds_alone": 50, "in_the_pure_crystal": 35}, "16 THz": {"by_the_defects": 100, "by_their_mass_alone": 80, "by_their_bonds_alone": 100, "in_the_pure_crystal": 65}}}, "lowest_resonance": {"frequency_THz": 11}, "the_guest's_neighbours": [{"to": "4 N", "distance_Å": 1.74, "stretching_constant_eV_per_Å2": 23.3}], "B's_neighbours_in_the_pure_crystal": [{"to": "4 N", "distance_Å": 1.56, "stretching_constant_eV_per_Å2": 10.5}], "principal_stiffnesses_against_moving_that_atom_alone_eV_per_Å2": {"Al": [39.3, 39.3, 39.3], "B in the pure crystal": [34.8, 34.8, 34.8]}}, "PBEsol": {"mean_conductivity_at_300_K_W_per_m_K": {"pure": 844, "1e17 per cm³": 842, "1e18 per cm³": 824, "1e19 per cm³": 714, "1e20 per cm³": 435, "1e21 per cm³": 187}, "defects_per_cm3_that_lower_it_by": {"a tenth": 5.5e+18, "half": 1.1e+20}, "with_1e20_defects_per_cm3": {"fall_at_300_K_percent": 48, "added_thermal_resistivity_at_300_K_m_K_per_kW": 1.1, "conductivity_at_300_K_with_part_of_the_scattering_W_per_m_K": {"the change of mass alone": 544, "the change of the bonds alone": 546}, "other_conductivities_W_per_m_K": {"at 200 K": {"pure": 1640, "with_defects": 818}, "at 400 K": {"pure": 626, "with_defects": 351}, "at 600 K": {"pure": 436, "with_defects": 281}, "with boundaries that limit free paths to 20 nm, at 300 K": {"pure": 69.5, "with_defects": 58.5}, "with boundaries that limit free paths to 100 nm, at 300 K": {"pure": 225, "with_defects": 146}, "with boundaries that limit free paths to 1000 nm, at 300 K": {"pure": 566, "with_defects": 278}}, "below_which_half_of_the_heat_is_carried_by_relaxation_times_at_300_K": {"frequency_THz": {"pure": 11}, "free_path_nm": {"pure": 290}}, "mean_scattering_rates_of_phonons_at_300_K_per_ns": {"3 THz": {"by_the_defects": 0.11, "by_their_mass_alone": 0.041, "by_their_bonds_alone": 0.059, "in_the_pure_crystal": 5.2}, "4 THz": {"by_the_defects": 0.38, "by_their_mass_alone": 0.14, "by_their_bonds_alone": 0.2, "in_the_pure_crystal": 9.2}, "6 THz": {"by_the_defects": 3.0, "by_their_mass_alone": 0.9, "by_their_bonds_alone": 1.2, "in_the_pure_crystal": 17}, "8 THz": {"by_the_defects": 23, "by_their_mass_alone": 4.1, "by_their_bonds_alone": 4.9, "in_the_pure_crystal": 23}, "12 THz": {"by_the_defects": 200, "by_their_mass_alone": 61, "by_their_bonds_alone": 65, "in_the_pure_crystal": 37}, "16 THz": {"by_the_defects": 100, "by_their_mass_alone": 73, "by_their_bonds_alone": 95, "in_the_pure_crystal": 69}}}, "lowest_resonance": {"frequency_THz": 11}, "the_guest's_neighbours": [{"to": "4 N", "distance_Å": 1.75, "stretching_constant_eV_per_Å2": 22.4}], "B's_neighbours_in_the_pure_crystal": [{"to": "4 N", "distance_Å": 1.56, "stretching_constant_eV_per_Å2": 10.0}], "principal_stiffnesses_against_moving_that_atom_alone_eV_per_Å2": {"Al": [37.4, 37.4, 37.4], "B in the pure crystal": [33.0, 33.0, 33.0]}}}, "agreement": "At 300 K, 1e20 of these defects per cm³ lower the mean conductivity by 47% in r²SCAN, 48% in HSE06 and 48% in PBEsol. So the methods agree closely on the added resistivity, whose largest value is 1.07 times the smallest. Beside that of the B that it replaces, the guest's mean stiffness is 18% higher in r²SCAN, 13% higher in HSE06 and 13% higher in PBEsol. In every method the changes of mass and of the bonds scatter about equally. The lowest resonance is at 11 THz in r²SCAN, 11 THz in HSE06 and 11 THz in PBEsol.", "structure": {"host": {"cell_in_Å": {"r²SCAN": {"a": 3.613}, "HSE06": {"a": 3.597}, "PBEsol": {"a": 3.607}}, "sites_in_r²SCAN": [["B", "4a", 0.0, 0.0, 0.0], ["N", "4c", 0.25, 0.25, 0.25]], "starting_structure": "a measured one from the Crystallography Open Database"}, "the_guest's_place_in_r²SCAN_as_fractions_of_the_cell": [0.0, 0.0, 0.0], "nearby_atoms_in_r²SCAN_in_Å_from_the_guest_with_x_along_a_and_y_in_the_plane_of_a_and_b": [["Al", 0.0, 0.0, 0.0], ["N", 1.01, 1.01, 1.01], ["N", -1.01, -1.01, 1.01], ["N", -1.01, 1.01, -1.01], ["N", 1.01, -1.01, -1.01], ["B", 1.84, 1.84, 0.02], ["B", -1.84, -1.84, 0.02], ["B", -1.84, 0.02, -1.84], ["B", -0.02, 1.84, -1.84], ["B", 1.84, 0.02, 1.84], ["B", -0.02, -1.84, 1.84], ["B", 1.84, -1.84, -0.02], ["B", 0.02, -1.84, -1.84], ["B", 1.84, -0.02, -1.84], ["B", -1.84, 1.84, -0.02], ["B", -1.84, -0.02, 1.84], ["B", 0.02, 1.84, 1.84]]}, "notes": {"on all the methods": ["These values are for this defect alone, spread at random, with no clusters or precipitates. The higher concentrations may be far more than the crystal can dissolve.", "Spin–orbit coupling is left out.", "In r²SCAN, the added resistivity at 1e20 per cm³ changes by 1.5% without the finest mesh of wavevectors, by relaxation times, and by 0.65% if the second neighbours' own force constants come from the strain alone.", "The pure crystal's own force constants and scattering rates were calculated once beforehand, in 86 core-hours, which the runs below leave out."]}, "run_times": ["r²SCAN relaxation in VASP (64 atoms): 155 s on 32 vCPUs (AMD EPYC).", "r²SCAN relaxation in VASP, 2 runs (64 to 216 atoms): 24 to 1,096 s each on 16 vCPUs (AMD EPYC, Intel Xeon).", "r²SCAN force constants in VASP, 2 runs (64 to 216 atoms): 285 to 3,436 s each on 16 vCPUs (AMD EPYC).", "the change in the force constants, and the supercell's stability, 4 runs: 1 to 2 s each on 4 vCPUs (AMD EPYC, Intel Xeon).", "the T-matrix, and the Boltzmann equation in phono3py, 3 runs: 363 to 431 s each on 16 vCPUs (AMD EPYC).", "the scattering's phase shifts, for any resonances, 3 runs: 84 to 95 s each on 16 vCPUs (Intel Xeon).", "HSE06 relaxation in VASP (64 atoms): 122 s on 16 vCPUs (AMD EPYC).", "HSE06 force constants in VASP (64 atoms): 432 s on 16 vCPUs (AMD EPYC).", "PBEsol relaxation in VASP (64 atoms): 35 s on 16 vCPUs (AMD EPYC).", "PBEsol force constants in VASP (64 atoms): 87 s on 16 vCPUs (Intel Xeon)."]}